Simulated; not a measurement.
{"formula": "AlSn4Se6", "space_group": "P1", "property": "electric field gradients and quadrupole couplings", "method": {"name": "r²SCAN+rVV10", "program": "dft", "known_error": "In our tests on 74 crystals, 83 quadrupole couplings of various elements lay typically 10% from the measured ones, and within 25% four times in five, though small ones can be far off."}, "notes": ["The gradients are for atoms at rest. Vzz is the tensor's principal value of largest size. A coupling is the size of eQVzz/h, for the isotope's tabulated quadrupole moment Q (Stone, IAEA, INDC(NDS)-0833, 2021). A site's number counts its element's sites in the structure's order.", "Spin–orbit coupling is left out, which can move the gradients at and beside Sn. In our tests it moved some heavy elements' by next to nothing, and Bi's in Bi₂Se₃ by over half."], "caution": "Some of these results are doubtful; see the notes after them.", "values": {"sites": {"Al1": {"Vzz_1e21_V_per_m2": 0.9, "asymmetry": 0.31, "Vzz_axis": "at 54° to its shortest bond (to Se)", "isotope": "27Al", "quadrupole_coupling_size_MHz": 3.19, "highest_NQR_line_MHz": 0.94}, "Al2": {"Vzz_1e21_V_per_m2": 1.3, "asymmetry": 0.63, "Vzz_axis": "at 68° to its shortest bond (to Se)", "isotope": "27Al", "quadrupole_coupling_size_MHz": 4.61, "highest_NQR_line_MHz": 1.3}, "Sn1": {"Vzz_1e21_V_per_m2": -8.95, "asymmetry": 0.61}, "Sn2": {"Vzz_1e21_V_per_m2": -9.11, "asymmetry": 0.51}, "Sn3": {"Vzz_1e21_V_per_m2": -12.9, "asymmetry": 0.74}, "Sn4": {"Vzz_1e21_V_per_m2": -14.6, "asymmetry": 0.49}, "Sn5": {"Vzz_1e21_V_per_m2": 6.86, "asymmetry": 0.09}, "Sn6": {"Vzz_1e21_V_per_m2": 6.74, "asymmetry": 0.54}, "Sn7": {"Vzz_1e21_V_per_m2": -15.2, "asymmetry": 0.69}, "Sn8": {"Vzz_1e21_V_per_m2": -7.19, "asymmetry": 0.73}, "Se1": {"Vzz_1e21_V_per_m2": 14.2, "asymmetry": 1.0}, "Se2": {"Vzz_1e21_V_per_m2": 12.5, "asymmetry": 0.89}, "Se3": {"Vzz_1e21_V_per_m2": -13.2, "asymmetry": 0.68}, "Se4": {"Vzz_1e21_V_per_m2": 28.4, "asymmetry": 0.6}, "Se5": {"Vzz_1e21_V_per_m2": -13.1, "asymmetry": 0.39}, "Se6": {"Vzz_1e21_V_per_m2": 30.5, "asymmetry": 0.28}, "Se7": {"Vzz_1e21_V_per_m2": 8.82, "asymmetry": 0.38}, "Se8": {"Vzz_1e21_V_per_m2": -26.0, "asymmetry": 0.72}, "Se9": {"Vzz_1e21_V_per_m2": 9.0, "asymmetry": 0.66}, "Se10": {"Vzz_1e21_V_per_m2": 10.2, "asymmetry": 0.76}, "Se11": {"Vzz_1e21_V_per_m2": 17.2, "asymmetry": 0.44}, "Se12": {"Vzz_1e21_V_per_m2": -13.4, "asymmetry": 0.35}}}, "structure": {"cell": {"a": 7.156, "b": 9.18, "c": 11.856, "alpha": 77.67, "beta": 74.06, "gamma": 64.78}, "sites": [["Al", "1a", 0, 0, 0], ["Al", "1a", 0.4773, 0.5372, 0.5078], ["Sn", "1a", 0.0597, 0.5085, 0.4183], ["Sn", "1a", 0.1219, 0.7243, 0.7527], ["Sn", "1a", 0.4033, 0.393, 0.1041], ["Sn", "1a", 0.5072, 0.0178, 0.5462], ["Sn", "1a", 0.5255, 0.8532, 0.2652], ["Sn", "1a", 0.5485, 0.959, 0.9212], ["Sn", "1a", 0.7775, 0.3629, 0.7977], ["Sn", "1a", 0.8709, 0.1909, 0.3197], ["Se", "1a", 0.072, 0.0602, 0.7924], ["Se", "1a", 0.1975, 0.4617, 0.6228], ["Se", "1a", 0.2826, 0.1917, 0.2792], ["Se", "1a", 0.3154, 0.8266, 0.063], ["Se", "1a", 0.3032, 0.8249, 0.5345], ["Se", "1a", 0.426, 0.2667, 0.8993], ["Se", "1a", 0.5623, 0.5058, 0.3047], ["Se", "1a", 0.7119, 0.8178, 0.7318], ["Se", "1a", 0.796, 0.355, 0.566], ["Se", "1a", 0.8263, 0.8451, 0.3801], ["Se", "1a", 0.8358, 0.8093, 0.0463], ["Se", "1a", 0.8358, 0.2488, 0.0848]], "relaxed_in": "r²SCAN+rVV10", "starting_structure": "a calculated one from the Alexandria database"}, "ground_state": {"method": "r²SCAN+rVV10", "program": "dft", "energy_above_hull_meV_per_atom": 100, "magnetic_order": "none"}, "notes_on_the_results": {"notes": ["By Löwdin's projections, Al1's p orbital along the axis of Vzz holds 0.56 electrons, and the two across it 0.58 each on average; Al2's p orbital along the axis of Vzz holds 0.55 electrons, and the two across it 0.58 each on average. These counts move charge from anions to cations, so they compare only between sites with like neighbours, and to about 0.03 electron. In our tests an imbalance of under 0.2 electron followed the gradient poorly.", "Where the asymmetry is near 1, Vzz's sign and axis say little.", "The remaining notes are on the crystal's structure and ground state.", "In r²SCAN+rVV10, a gap as narrow as this crystal's is often half the real one, or less."]}, "run_times": {"this_property": ["r²SCAN+rVV10 single point with electric field gradients (22 atoms, 72 k-points): 57 s on 16 vCPUs (AMD EPYC).", "r²SCAN+rVV10 single point (22 atoms, 72 k-points): 86 s on 16 vCPUs (AMD EPYC).", "Together these used 38 vCPU-minutes."]}}